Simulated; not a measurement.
{"formula": "Ba3Au3O", "space_group": "C2/m", "property": "plasma frequency and Fermi velocity", "method": {"name": "r²SCAN", "program": "The DFT code and BoltzTraP2 26.3.1", "known_error": "In our tests on 28 metals, its plasma frequencies missed the measured ones by 13% in the median and were mostly too high, most of all in the magnets Fe and FeSn, at 1.7 and 2.6 times the measured."}, "notes": ["BoltzTraP2 interpolated the bands from 397 irreducible k-points. The sums over the Fermi surface are at 300 K, without spin–orbit coupling. The plasma frequency is Drude's, unscreened. All electrons are taken to have one mean free path λ, which isn't calculated. Correlations that make electrons heavier are left out."], "values": {"plasma_frequency_eV": 2.0, "rms_fermi_velocity_1e5_m_per_s": 2.7, "resistivity_times_mean_free_path_1e-16_ohm_m2": 35.3, "lowest_plasma_frequency_eV": 1.55, "highest_plasma_frequency_eV": 2.56, "resistivity_times_mean_free_path_along_best_axis_1e-16_ohm_m2": 22.9, "resistivity_times_mean_free_path_along_worst_axis_1e-16_ohm_m2": 54.6}, "structure": {"cell": {"a": 7.714, "b": 12.198, "c": 9.319, "beta": 103.5}, "sites": [["Ba", "4i", 0.1794, 0, 0.3895], ["Ba", "8j", 0.2039, 0.3371, 0.211], ["Au", "4g", 0, 0.1172, 0], ["Au", "4h", 0, 0.2836, 0.5], ["Au", "4i", 0.342, 0, 0.0854], ["O", "4i", 0.1549, 0, 0.6544]], "relaxed_in": "r²SCAN", "starting_structure": "a calculated one from the Alexandria database"}, "ground_state": {"method": "r²SCAN", "program": "dft", "energy_above_hull_meV_per_atom": 70, "magnetic_order": "none"}, "notes_on_the_results": {"notes": ["The plasma frequency is 2.56 eV along a, 1.76 normal to the ab plane and 1.55 along b, with a root mean square of 2.00. On their own k-mesh, these sums have 0.64 states per eV and atom at the Fermi level.", "The resistivity times λ is 22.9 × 10⁻¹⁶ Ω m² along a, 43.3 normal to the ab plane and 54.6 along b, with a harmonic mean of 35.3."]}, "run_times": {"this_property": ["r²SCAN single point with band energies, 5 runs (14 atoms, 120 k-points): from 21 s (bands at 60 k-points) to 66 s (bands at 320 k-points) on 16 vCPUs (AMD EPYC), summing to 3.8 min.", "BoltzTraP2, band interpolation and Boltzmann transport, 3 runs (14 atoms, 4 bands): from 3 s (60 irreducible k-points) to 4 s (397 irreducible k-points) on 4 vCPUs (AMD EPYC), summing to 11 s.", "Together these used 61 vCPU-minutes."]}}